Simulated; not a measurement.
{"formula": "Ca2Pd4Ga5", "space_group": "Fmmm", "property": "electric field gradients and quadrupole couplings", "method": {"name": "r²SCAN", "program": "our DFT code", "known_error": "In our tests on 74 crystals, 83 quadrupole couplings of various elements lay typically 10% from the measured ones, and within 25% four times in five, though small ones can be far off."}, "notes": ["The gradients are for atoms at rest. Vzz is the tensor's principal value of largest size. A coupling is the size of eQVzz/h, for the isotope's tabulated quadrupole moment Q (Stone, IAEA, INDC(NDS)-0833, 2021). A site's number counts its element's sites in the structure's order.", "The gradient at Pd is what is left of large parts that cancel. In our repeats of gradients over 0.3 × 10²¹ V/m² that passed our other checks, our DFT code's and VASP's sizes differed by over a quarter at 3 of 36 sites of Pd and 12 of 55 of Pt."], "caution": "Some of these results are doubtful; see the notes after them.", "structure": {"cell": {"a": 5.4, "b": 9.273, "c": 16.285}, "sites": [["Ca", "8i", 0, 0, 0.364], ["Pd", "16m", 0, 0.1621, 0.1281], ["Ga", "4a", 0, 0, 0], ["Ga", "8e", 0.25, 0.25, 0], ["Ga", "8f", 0.25, 0.25, 0.25]], "relaxed_in": "r²SCAN", "starting_structure": "a calculated one from the Alexandria database"}, "values": {"sites": {"Ca": {"Vzz_1e21_V_per_m2": 3.79, "asymmetry": 0.13, "isotope": "43Ca", "quadrupole_coupling_size_MHz": 3.73, "highest_NQR_line_MHz": 0.799}, "Pd": {"Vzz_1e21_V_per_m2": -2.23, "asymmetry": 0.99, "isotope": "105Pd", "quadrupole_coupling_size_MHz": 35.6, "highest_NQR_line_MHz": 9.43}, "Ga1": {"Vzz_1e21_V_per_m2": -10.0, "asymmetry": 0.64, "Vzz_axis": "along c", "isotope": "69Ga", "quadrupole_coupling_size_MHz": 41.5, "highest_NQR_line_MHz": 22.1}, "Ga2": {"Vzz_1e21_V_per_m2": -6.87, "asymmetry": 0.78, "Vzz_axis": "along c", "isotope": "69Ga", "quadrupole_coupling_size_MHz": 28.4, "highest_NQR_line_MHz": 15.6}, "Ga3": {"Vzz_1e21_V_per_m2": -10.1, "asymmetry": 0.73, "Vzz_axis": "along c", "isotope": "69Ga", "quadrupole_coupling_size_MHz": 41.8, "highest_NQR_line_MHz": 22.7}}}, "ground_state": {"method": "r²SCAN", "program": "our DFT code", "energy_above_hull_meV_per_atom": 62, "magnetic_order": "none"}, "notes_on_the_results": {"notes": ["By Löwdin's projections, Ga1's p orbital along the axis of Vzz holds 0.96 electrons, and the two across it 0.71 each on average; Ga2's p orbital along the axis of Vzz holds 0.88 electrons, and the two across it 0.70 each on average; Ga3's p orbital along the axis of Vzz holds 0.89 electrons, and the two across it 0.72 each on average. These counts move charge from anions to cations, so they compare only between sites with like neighbours, and to about 0.03 electron. In our tests such counts followed large changes of a gradient, but not always those of about 10%.", "At Ca and Pd, a coarser mesh of k-points may change the gradient by up to a quarter, or by 0.04 × 10²¹ V/m² where it is small.", "Where the asymmetry is near 1, Vzz's sign and axis say little."]}, "run_times": {"this_property": ["Our DFT code, r²SCAN single point with electric field gradients (11 atoms, 1,029 k-points): 15 s on 16 vCPUs (AMD EPYC).", "Our DFT code, r²SCAN single point with electric field gradients (11 atoms, 448 k-points): 35 s on 4 vCPUs (AMD EPYC).", "Our DFT code, r²SCAN single point (11 atoms, 448 k-points): 46 s on 4 vCPUs (AMD EPYC).", "Together these used 9.4 vCPU-minutes."]}}